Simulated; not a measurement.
{"formula": "C18H10FeN6Pd", "space_group": "Pnnm", "property": "electric field gradients and quadrupole couplings", "method": {"name": "r²SCAN+rVV10", "program": "dft", "known_error": "In our tests on 74 crystals, 83 quadrupole couplings of various elements lay typically 10% from the measured ones, and within 25% four times in five, though small ones can be far off."}, "notes": ["The gradients are for atoms at rest. Vzz is the tensor's principal value of largest size. A coupling is the size of eQVzz/h, for the isotope's tabulated quadrupole moment Q (Stone, IAEA, INDC(NDS)-0833, 2021). A site's number counts its element's sites in the structure's order.", "Our tests had no ²H, and no ¹⁴N in a molecule. Where water or a CH₃, NH₃ or NH₄ group turns, a measured coupling is an average, and can be far smaller.", "The remaining notes are on the crystal's structure and ground state.", "The gap in r²SCAN+rVV10 is typically 20 to 30% too narrow, by our tests."], "caution": "Some of these results are doubtful; see the notes after them.", "structure": {"cell": {"a": 7.077, "b": 16.955, "c": 7.066}, "sites": [["Fe", "2a", 0, 0, 0], ["Pd", "2c", 0, 0.5, 0], ["C", "4g", 0.0622, 0.2486, 0], ["C", "4g", 0.0915, 0.167, 0], ["C", "4g", 0.1243, 0.7236, 0], ["C", "4g", 0.2176, 0.3014, 0], ["C", "4g", 0.2289, 0.8577, 0], ["C", "4g", 0.27, 0.7779, 0], ["C", "4g", 0.3451, 0.3487, 0], ["C", "8h", 0.1961, 0.5124, 0.1967], ["N", "4g", 0.0508, 0.8851, 0], ["N", "8h", 0.186, 0.0129, 0.1893], ["H", "4g", 0.1512, 0.6607, 0], ["H", "4g", 0.2329, 0.1428, 0], ["H", "4g", 0.3394, 0.9017, 0], ["H", "4g", 0.4161, 0.759, 0], ["H", "4g", 0.4553, 0.3916, 0]], "relaxed_in": "r²SCAN+rVV10", "starting_structure": "a measured one from the Crystallography Open Database"}, "values": {"sites": {"Fe": {"Vzz_1e21_V_per_m2": -2.3, "asymmetry": 0.8}, "Pd": {"Vzz_1e21_V_per_m2": null}, "C1": {"Vzz_1e21_V_per_m2": 1.95, "asymmetry": 0.93}, "C2": {"Vzz_1e21_V_per_m2": 2.61, "asymmetry": 0.88}, "C3": {"Vzz_1e21_V_per_m2": 3.49, "asymmetry": 0.2}, "C4": {"Vzz_1e21_V_per_m2": -2.23, "asymmetry": 0.04}, "C5": {"Vzz_1e21_V_per_m2": 2.93, "asymmetry": 0.98}, "C6": {"Vzz_1e21_V_per_m2": 3.11, "asymmetry": 0.03}, "C7": {"Vzz_1e21_V_per_m2": -2.53, "asymmetry": 0.07}, "C8": {"Vzz_1e21_V_per_m2": -4.89, "asymmetry": 0.02}, "N1": {"Vzz_1e21_V_per_m2": -5.68, "asymmetry": 0.17, "Vzz_axis": "at 58° to its shortest bond (to C)", "isotope": "14N", "quadrupole_coupling_size_MHz": 2.81, "highest_NQR_line_MHz": 2.23}, "N2": {"Vzz_1e21_V_per_m2": -4.98, "asymmetry": 0.11, "Vzz_axis": "towards a neighbouring C", "isotope": "14N", "quadrupole_coupling_size_MHz": 2.46, "highest_NQR_line_MHz": 1.91}, "H1": {"Vzz_1e21_V_per_m2": 2.81, "asymmetry": 0.05, "isotope": "2H", "quadrupole_coupling_size_MHz": 0.194, "highest_NQR_line_MHz": 0.149}, "H2": {"Vzz_1e21_V_per_m2": 2.84, "asymmetry": 0.08, "isotope": "2H", "quadrupole_coupling_size_MHz": 0.196, "highest_NQR_line_MHz": 0.151}, "H3": {"Vzz_1e21_V_per_m2": 2.83, "asymmetry": 0.08, "isotope": "2H", "quadrupole_coupling_size_MHz": 0.196, "highest_NQR_line_MHz": 0.151}, "H4": {"Vzz_1e21_V_per_m2": 2.81, "asymmetry": 0.07, "isotope": "2H", "quadrupole_coupling_size_MHz": 0.194, "highest_NQR_line_MHz": 0.149}, "H5": {"Vzz_1e21_V_per_m2": 3.17, "asymmetry": 0.02, "isotope": "2H", "quadrupole_coupling_size_MHz": 0.219, "highest_NQR_line_MHz": 0.165}}}, "ground_state": {"method": "r²SCAN+rVV10", "program": "dft", "energy_above_hull_meV_per_atom": 350, "magnetic_order": "none"}, "notes_on_the_results": {"notes": ["In 10²¹ V/m², Vzz comes out as +10.4 (asymmetry 0.00) at Pd. That isn't given as a value, since it's what is left of large parts that cancel, on which our codes have disagreed.", "By Löwdin's projections, N1's p orbital along the axis of Vzz holds 1.48 electrons, and the two across it 1.20 each on average; N2's p orbital along the axis of Vzz holds 1.42 electrons, and the two across it 1.22 each on average. These counts move charge from anions to cations, so they compare only between sites with like neighbours, and to about 0.03 electron. In our tests such counts followed large changes of a gradient, but not always those of about 10%.", "Where the asymmetry is near 1, Vzz's sign and axis say little.", "The remaining notes are on the crystal's structure and ground state.", "Its volume ends 12% smaller than in the measured structure from which it began. The calculation leaves out thermal and zero-point expansion.", "An atom of Fe has a shortest bond of 1.89 Å, against 2.04 in the starting structure. So it may have ended in a lower spin state than the real crystal's, and then the structure, moments and gap aren't the real one's.", "The crystal's relaxation began in space group P2_12_12 with 72 atoms in the primitive cell, and ended within 0.03 Å of the higher symmetry of space group Pnnm."]}, "run_times": {"this_property": ["r²SCAN+rVV10 single point with electric field gradients (72 atoms, 60 k-points): 41 s on 16 vCPUs (AMD EPYC).", "r²SCAN+rVV10 single point (72 atoms, 60 k-points): 73 s on 16 vCPUs (AMD EPYC).", "Together these used 30 vCPU-minutes."]}}